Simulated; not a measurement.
{"material": "amorphous Al₃O₃N", "defect": "Au in place of Al", "method": "These results are calculated by density functional theory, in the hybrid HSE06 unless a key names another functional. The film is modelled by 6 periodic cells, with no surface, which were chosen from 12 for a low energy and a wide gap. First the learned potential PET-MAD-S 1.6 quenched them from the melt at about 60 K/ps, with springs to keep hot anions from pairing. r²SCAN then aged each by keeping whichever of over 100 local disturbances lowered it, and r²SCAN+rVV10 relaxed it to zero stress. Plain r²SCAN then relaxed its atoms once more. Each site is a random Al atom of a cell. The film only relaxes about the defect, and isn't melted or annealed with it, so an impurity that was there during growth may be bonded otherwise. Our plane-wave PAW DFT code relaxed each charge at fixed volume and spin, first in r²SCAN (500 eV) from distorted starts and from the neighbouring charges' structures, and then in HSE06 (450 eV) from the best of those, at the k-point (¼, ¼, ¼), with Γ too for the band edges. Spin–orbit coupling and zero-point motion are left out. Charged cells have Kumagai and Oba's correction, and vertical levels that of Gake et al., both in our own code, with the film's dielectric constants from perturbation theory in r²SCAN, at Γ in one to three of its cells.", "known_error": "In our tests, mostly on vacancies, H and main-group guests in oxides and nitrides, a site's thermodynamic level in HSE06 moved by 0.05 eV in VASP at the same structures (root mean square), by 0.2 in a cell four times as large, and by 0.2 with 60% more starts, which moved a mean of six sites by 0.1. Most hardly moved, and a few by 1 eV or more. Those starts moved HSE06's vertical levels by 0.4 eV, and formation energies in both HSE06 and r²SCAN by 0.2, apart from two sites in Si₃N₄. Where we compared them, HSE06's gaps of such cells lay from about 1.5 eV under measured ones (SiO₂ and AlN) to about 1 over (Nb₂O₅), so whether a level near an edge is in a real film's gap isn't settled.", "check_against_measurements": "We found no measured level of an identified defect in an amorphous nitride. In HSE06, eleven vertical levels in amorphous oxides were 0.9 eV from measured absorption, photoemission and detrapping energies (root mean square), which misses our bar of 0.6, though an absorption also has the attraction that these leave out. The error in a change was 1.2 eV, against 2.1 for predicting none. HSE06's thermodynamic levels in two silicate glasses failed against redox potentials in melts: under 80% of pairs were in order, and changes were worse than predicting none. A melt compensates each charge and these cells don't, and the errors follow the defect's charge, by about 1 eV for each unit.", "definitions": "A level is the Fermi level at which two relaxed charges are equal in energy, whatever barrier lies between them. A vertical level keeps the atoms of its first charge, and has no attraction between electron and hole. Each method's edges are its own highest filled and lowest empty levels of the same cell with nothing added. They can be tail states, and they and the film's own traps can lie on the miscoordinated atoms that a fast quench leaves. U is the level at which a charge gains an electron less that at which it loses one. It is given only at sites where every carrier is on or beside the defect, and the spin on the Au changes in both steps with no bond between anions made or broken, so its mean needn't be the difference of the mean levels. A carrier counts as spread if under about half of it lies in a sphere of 15 atoms' volume. So small a cell can't hold a shallow, hydrogen-like state. A state with no unpaired electron is spin-restricted. Each method has its own state of each charge, which is the lowest that it found, except that one with a spread carrier has to be 0.7 eV lower to count, and one with a carrier trapped elsewhere 0.5 eV. Charges that weren't tried can be lower, as the film itself can trap further carriers. A bond is any contact within 0.45 Å of the covalent radii's sum that no third atom bridges at over 80°. Formation energies have the Fermi level at the method's own valence edge, and exchange atoms with fcc Au and fcc Al. They leave out what the glass itself gained, where undoing the defect shows a gain. If the Au held all the change, its formal valence would be the charge plus 3. An atom's spin or share is that in its Voronoi cell.", "charges_tried": ["+1", "0", "−1", "−2"], "site": "2 of 6", "place_angstrom": [2.0, 3.89, 9.03], "bonds_of_the_Al_that_was_there_in_r2scan": "O at 1.70, O at 1.78, O at 1.79, O at 1.80 Å", "the_host_cells_atoms_by_number_of_bonds_in_r2scan": {"Al": {"4": 33, "5": 14, "6": 1}, "N": {"4": 16}, "O": {"2": 1, "3": 46, "4": 1}}, "structure_before_relaxing_made_from_the_r2scan_host": {"lattice_angstrom": [[10.83, -0.021, -0.147], [-0.018, 10.621, 0.015], [-0.146, 0.015, 10.441]], "positions_angstrom": {"Al1": [10.69, 5.09, 6.1], "Al2": [5.33, 10.4, 3.78], "Al3": [3.83, 0.73, 1.38], "Al4": [0.95, 2.64, 6.53], "Al5": [10.08, 8.61, 6.7], "Al6": [8.13, 3.46, 7.27], "Al7": [7.91, 5.09, 4.01], "Al8": [6.47, 2.72, 2.48], "Al9": [2.58, 6.71, 5.22], "Al10": [0.28, -0.1, 8.35], "Al11": [0.52, 5.83, 0.44], "Al12": [1.4, 1.16, 0.45], "Al13": [2.4, 9.8, 6.02], "Al14": [5.52, 9.74, 6.76], "Al15": [6.26, 5.84, 8.37], "Al16": [10.57, 10.01, 4.4], "Al17": [7.61, 9.39, 5.25], "Al18": [5.13, 4.28, 5.08], "Al19": [6.81, 8.02, 2.64], "Al20": [9.78, 3.62, 1.84], "Al21": [5.9, 6.08, 0.78], "Al22": [5.61, 6.8, 5.37], "Al23": [7.56, 3.8, 10.16], "Al24": [9.07, 10.27, 0.11], "Al25": [6.55, 1.73, 5.51], "Al26": [9.34, 2.59, 4.32], "Al27": [3.84, 0.28, 8.81], "Al28": [3.45, 6.28, -0.08], "Al29": [4.07, 6.45, 3.14], "Al30": [4.03, 7.61, 7.81], "Al31": [8.48, 0.0, 2.88], "Al32": [1.47, 7.63, 7.89], "Al33": [8.14, 0.36, 7.85], "Al34": [9.42, 7.2, 4.07], "Al35": [9.36, 6.21, 8.26], "Al36": [2.45, 9.14, 3.05], "Al37": [1.61, 2.55, 3.37], "Al38": [6.6, 0.96, -0.03], "Al39": [2.16, 9.0, 0.1], "Al40": [8.26, 7.08, 0.03], "Al41": [3.68, 1.49, 5.9], "Al42": [1.11, 5.94, 3.24], "Al43": [5.14, 3.01, 8.13], "Al44": [5.31, 8.86, -0.07], "Al45": [10.78, 8.47, 1.59], "Al46": [10.2, 2.21, 9.25], "Al47": [3.98, 3.88, 2.24], "N48": [4.31, 5.56, 1.53], "N49": [4.08, 5.74, 4.91], "N50": [10.48, 0.5, 9.99], "N51": [4.77, 9.23, 8.45], "N52": [2.74, 0.24, 10.27], "N53": [6.61, 7.81, 0.82], "N54": [2.71, 8.03, 6.5], "N55": [2.49, 7.31, 3.38], "N56": [9.31, 8.7, 5.09], "N57": [7.06, 0.17, 6.4], "N58": [6.74, 4.03, 8.42], "N59": [4.36, 10.44, 5.41], "N60": [8.26, 3.55, 3.0], "N61": [5.06, 2.73, 6.18], "N62": [-0.16, 6.99, 7.38], "N63": [7.04, 9.61, 3.5], "O64": [1.22, 4.16, 7.43], "O65": [0.57, 9.86, 6.54], "O66": [10.7, 7.27, 2.91], "O67": [7.95, 6.73, 3.15], "O68": [5.43, 3.91, 3.37], "O69": [5.04, 6.16, 9.61], "O70": [2.9, 0.61, 7.28], "O71": [1.05, 7.47, 0.61], "O72": [1.55, 9.93, 4.37], "O73": [9.31, 0.78, 4.34], "O74": [8.66, 2.04, 8.21], "O75": [3.65, 3.57, 8.73], "O76": [5.44, 7.45, 3.58], "O77": [5.31, 1.39, 8.89], "O78": [1.87, 5.15, 10.28], "O79": [1.11, 5.73, 5.05], "O80": [7.54, -0.07, 9.43], "O81": [1.16, 2.73, -0.46], "O82": [10.95, 5.01, 1.82], "O83": [4.59, 2.29, 1.76], "O84": [6.26, 1.41, 3.76], "O85": [10.7, 2.56, 2.94], "O86": [9.31, 8.52, 0.47], "O87": [3.93, 10.11, 2.73], "O88": [5.23, 6.51, 7.14], "O89": [6.66, 5.3, 5.25], "O90": [7.48, 5.35, 0.52], "O91": [7.72, 6.85, 8.64], "O92": [2.14, 1.5, 2.04], "O93": [9.98, 9.72, 2.68], "O94": [10.52, 3.32, 5.43], "O95": [9.37, 5.64, 4.89], "O96": [2.41, 4.09, 3.03], "O97": [6.35, 8.34, 5.93], "O98": [9.41, 3.28, 0.08], "O99": [9.66, 6.06, 9.97], "O100": [9.35, 4.68, 7.42], "O101": [9.41, 9.77, 7.85], "O102": [1.44, 9.54, 1.67], "O103": [2.12, 2.13, 5.17], "O104": [2.76, 6.8, 8.72], "O105": [6.78, 2.63, 0.64], "O106": [5.39, 10.5, 0.67], "O107": [8.13, 0.56, 1.3], "O108": [7.92, 2.83, 5.64], "O109": [3.71, 8.1, 0.36], "O110": [0.3, 1.59, 7.77], "O111": [1.25, 9.09, 8.89], "Au112": [2.0, 3.89, 9.03]}}, "gap_in_hse06_ev": 4.77, "gap_in_r2scan_ev": 3.84, "levels": [{"charges": "+1/0", "above_valence_edge_in_hse06_ev": 1.2, "below_conduction_edge_in_hse06_ev": 3.56, "above_valence_edge_in_r2scan_ev": 0.6, "notes_on_hse06": ["Here a carrier lies mainly on the film's atoms beyond the defect's first neighbours at charge +1, in a trap that the film has anyway or that the defect made."]}, {"charges": "0/−1", "above_valence_edge_in_hse06_ev": 3.16, "below_conduction_edge_in_hse06_ev": 1.61, "above_valence_edge_in_r2scan_ev": 2.51}, {"charges": "−1/−2", "above_valence_edge_in_hse06_ev": 2.85, "below_conduction_edge_in_hse06_ev": 1.91, "above_valence_edge_in_r2scan_ev": 2.2}, {"charges": "0/−2", "above_valence_edge_in_hse06_ev": 3.01, "below_conduction_edge_in_hse06_ev": 1.76, "above_valence_edge_in_r2scan_ev": 2.35}], "vertical_levels": [{"from_charge": "0", "to_charge": "−1", "above_valence_edge_in_hse06_ev": 4.87, "below_conduction_edge_in_hse06_ev": -0.1, "notes_on_hse06": ["Here it lies within the conduction band."]}, {"from_charge": "−1", "to_charge": "0", "above_valence_edge_in_hse06_ev": 1.22, "below_conduction_edge_in_hse06_ev": 3.55}, {"from_charge": "−1", "to_charge": "−2", "above_valence_edge_in_hse06_ev": 4.89, "below_conduction_edge_in_hse06_ev": -0.13, "notes_on_hse06": ["Here it lies within the conduction band."]}], "u_by_charge_in_hse06_ev": {"−1": -0.3}, "states_in_hse06": [{"charge": "+1", "unpaired_electrons": 1, "carriers": "some trapped elsewhere in the film", "lowest_of_the_charges_tried_at_fermi_levels": "below 1.20 eV", "formation_energy_in_r2scan_ev": 7.03, "correction_included_in_hse06_ev": 0.44, "bonds_of_the_added_Au": "O at 1.91, O at 1.97, O at 1.98, O at 2.06 Å", "atoms_with_most_spin": [{"atom": "N55", "spin": 0.84, "from_the_added_atom_angstrom": 5.6, "bonds": "Al at 1.86, Al at 1.86, Al at 1.96 Å"}], "other_minima": [{"uncorrected_energy_over_this_in_hse06_ev": 0.25, "unpaired_electrons": 1}, {"uncorrected_energy_over_this_in_hse06_ev": 1.06, "unpaired_electrons": 1, "carriers": "on or beside the defect"}], "unpaired_electrons_tried_in_either_method": [1, 3], "starts": {"HSE06": 3, "r²SCAN": 14}, "largest_force_ev_per_angstrom": 0.02, "relaxed_positions_of_atoms_that_moved_over_0.15_angstrom": {"Al1": [10.52, 5.13, 5.85], "Al3": [3.95, 0.75, 1.47], "Al4": [1.15, 2.78, 6.44], "Al7": [7.65, 4.96, 3.92], "Al9": [2.47, 5.93, 5.81], "Al10": [0.44, 0.12, 8.25], "Al11": [0.14, 5.18, 0.35], "Al12": [1.64, 1.45, 0.44], "Al13": [2.43, 9.33, 5.76], "Al20": [9.62, 3.32, 1.9], "Al21": [5.81, 6.15, 0.66], "Al24": [9.26, 10.5, 0.09], "Al27": [4.0, 0.42, 8.85], "Al28": [3.13, 6.54, 0.33], "Al29": [4.11, 6.05, 3.2], "Al30": [4.04, 7.44, 8.11], "Al34": [9.38, 7.07, 3.96], "Al36": [2.48, 8.94, 2.8], "Al39": [2.33, 9.34, -0.06], "Al42": [1.11, 5.79, 2.89], "Al43": [5.27, 3.0, 8.02], "Al45": [10.58, 8.5, 1.61], "Al46": [10.16, 2.47, 9.11], "Al47": [3.5, 3.75, 1.58], "N48": [4.27, 5.46, 1.38], "N49": [4.0, 5.51, 4.96], "N50": [10.7, 0.86, 9.96], "N52": [2.88, 0.4, 10.32], "N54": [2.68, 7.68, 6.62], "N55": [2.57, 7.09, 3.03], "N59": [4.19, 10.25, 5.49], "N60": [8.21, 3.33, 3.05], "O64": [1.73, 4.48, 6.94], "O65": [0.75, 9.91, 6.43], "O66": [10.61, 7.16, 2.7], "O68": [5.84, 4.22, 3.4], "O69": [5.07, 6.59, 9.5], "O70": [3.07, 1.07, 7.52], "O71": [1.54, 6.1, 0.91], "O72": [1.53, 9.5, 4.18], "O74": [8.73, 2.13, 8.07], "O75": [4.05, 4.06, 8.56], "O76": [5.35, 7.26, 3.62], "O77": [5.46, 1.48, 8.94], "O78": [2.32, 3.14, 10.67], "O79": [1.0, 5.74, 4.82], "O80": [7.72, 0.09, 9.43], "O81": [0.42, 4.02, -0.99], "O82": [10.64, 4.73, 1.86], "O83": [4.57, 2.37, 1.94], "O85": [10.69, 2.36, 2.99], "O86": [9.37, 8.69, 0.33], "O89": [6.66, 5.29, 5.44], "O90": [7.38, 5.42, 0.4], "O92": [2.17, 1.38, 2.14], "O95": [9.23, 5.53, 4.74], "O96": [2.29, 4.09, 2.88], "O98": [9.26, 3.25, 0.1], "O99": [9.63, 6.25, 9.99], "O100": [9.37, 4.79, 7.29], "O101": [9.59, 10.01, 7.73], "O102": [1.37, 9.08, 1.39], "O104": [2.57, 6.81, 9.05], "O109": [3.67, 8.27, 0.5], "O110": [0.49, 1.86, 7.78], "Au112": [2.17, 3.96, 8.88]}}, {"charge": "0", "unpaired_electrons": 0, "carriers": "on or beside the defect", "lowest_of_the_charges_tried_at_fermi_levels": "above 1.20 eV and below 3.01 eV", "formation_energy_in_r2scan_ev": 7.63, "bonds_of_the_added_Au": "O at 1.92, O at 1.96, O at 1.99, O at 2.00 Å", "other_minima": [{"uncorrected_energy_over_this_in_hse06_ev": 0.25, "unpaired_electrons": 0}], "unpaired_electrons_tried_in_either_method": [0, 2], "starts": {"HSE06": 2, "r²SCAN": 18}, "largest_force_ev_per_angstrom": 0.018, "relaxed_positions_of_atoms_that_moved_over_0.15_angstrom": {"Al1": [10.65, 5.03, 5.92], "Al4": [1.09, 2.68, 6.46], "Al7": [7.68, 4.93, 3.97], "Al9": [2.51, 6.53, 5.18], "Al10": [0.4, 0.07, 8.3], "Al11": [0.17, 5.19, 0.36], "Al12": [1.63, 1.46, 0.46], "Al13": [2.42, 9.53, 5.82], "Al20": [9.63, 3.33, 1.9], "Al21": [5.82, 6.14, 0.66], "Al24": [9.23, 10.49, 0.11], "Al27": [3.97, 0.38, 8.83], "Al28": [3.15, 6.52, 0.28], "Al29": [4.11, 6.14, 3.17], "Al30": [4.04, 7.45, 8.07], "Al34": [9.44, 7.01, 4.02], "Al36": [2.47, 8.89, 2.9], "Al39": [2.32, 9.31, -0.03], "Al42": [1.15, 5.84, 2.88], "Al45": [10.58, 8.52, 1.63], "Al46": [10.12, 2.44, 9.14], "Al47": [3.5, 3.75, 1.61], "N48": [4.28, 5.46, 1.39], "N49": [4.04, 5.57, 4.95], "N50": [10.68, 0.83, 10.0], "N52": [2.86, 0.39, 10.32], "N54": [2.7, 7.85, 6.56], "N55": [2.57, 7.13, 3.33], "N59": [4.24, 10.3, 5.46], "N60": [8.22, 3.33, 3.04], "O64": [1.49, 4.32, 7.03], "O65": [0.69, 9.94, 6.48], "O66": [10.62, 7.17, 2.71], "O68": [5.86, 4.18, 3.43], "O69": [5.08, 6.56, 9.5], "O70": [3.02, 0.92, 7.45], "O71": [1.57, 6.11, 0.9], "O72": [1.51, 9.64, 4.22], "O74": [8.7, 2.11, 8.08], "O75": [3.97, 4.02, 8.5], "O76": [5.41, 7.28, 3.58], "O78": [2.34, 3.13, 10.7], "O79": [0.95, 5.75, 4.82], "O80": [7.68, 0.08, 9.43], "O81": [0.39, 3.96, -0.91], "O82": [10.65, 4.74, 1.86], "O83": [4.56, 2.35, 1.97], "O85": [10.69, 2.34, 2.96], "O86": [9.37, 8.68, 0.34], "O89": [6.68, 5.28, 5.47], "O90": [7.39, 5.41, 0.4], "O92": [2.16, 1.37, 2.15], "O95": [9.26, 5.47, 4.82], "O96": [2.29, 4.08, 2.89], "O98": [9.22, 3.2, 0.12], "O99": [9.65, 6.25, 9.99], "O101": [9.55, 9.96, 7.79], "O102": [1.39, 9.06, 1.44], "O104": [2.59, 6.79, 8.99], "O109": [3.69, 8.25, 0.46], "O110": [0.44, 1.78, 7.83], "Au112": [2.1, 3.91, 8.89]}}, {"charge": "−1", "unpaired_electrons": 1, "carriers": "on or beside the defect", "formation_energy_in_r2scan_ev": 10.14, "correction_included_in_hse06_ev": -0.01, "bonds_of_the_added_Au": "O at 1.96, O at 2.04, O at 2.16, O at 2.38 Å", "atoms_with_most_spin": [{"atom": "Au112", "spin": 0.54}, {"atom": "O78", "spin": 0.18, "from_the_added_atom_angstrom": 2.2, "bonds": "Al at 1.77, Al at 1.80, Au at 2.16 Å"}, {"atom": "O64", "spin": 0.11, "from_the_added_atom_angstrom": 2.4, "bonds": "Al at 1.83, Al at 1.89, Al at 1.98, Au at 2.38 Å"}], "other_minima": [{"uncorrected_energy_over_this_in_hse06_ev": 0.06, "unpaired_electrons": 1}], "unpaired_electrons_tried_in_either_method": [1], "starts": {"HSE06": 2, "r²SCAN": 20}, "largest_force_ev_per_angstrom": 0.029, "relaxed_positions_of_atoms_that_moved_over_0.15_angstrom": {"Al1": [10.6, 5.02, 5.77], "Al2": [5.28, 10.28, 3.88], "Al3": [3.95, 0.71, 1.49], "Al4": [1.17, 2.81, 6.43], "Al5": [10.17, 8.75, 6.62], "Al6": [8.17, 3.6, 7.18], "Al7": [7.64, 4.9, 3.96], "Al9": [2.39, 5.96, 5.74], "Al10": [0.4, 0.2, 8.3], "Al11": [0.05, 5.08, 0.34], "Al12": [1.65, 1.37, 0.48], "Al13": [2.42, 9.27, 5.69], "Al14": [5.48, 9.6, 6.82], "Al16": [10.65, 9.88, 4.31], "Al19": [6.72, 7.89, 2.72], "Al20": [9.61, 3.28, 1.92], "Al21": [5.76, 6.15, 0.64], "Al24": [9.26, 10.51, 0.08], "Al26": [9.34, 2.44, 4.35], "Al27": [4.01, 0.45, 8.87], "Al28": [2.99, 6.71, 0.88], "Al29": [4.07, 6.07, 3.23], "Al30": [4.03, 7.48, 8.21], "Al32": [1.41, 7.71, 8.04], "Al33": [8.19, 0.49, 7.76], "Al34": [9.42, 7.0, 3.95], "Al36": [2.56, 8.86, 2.68], "Al39": [2.46, 9.17, -0.22], "Al42": [1.11, 5.84, 2.81], "Al43": [5.28, 3.03, 8.02], "Al45": [10.61, 8.51, 1.53], "Al46": [10.2, 2.51, 9.11], "Al47": [3.46, 3.73, 1.57], "N48": [4.3, 5.41, 1.42], "N49": [3.98, 5.51, 4.98], "N50": [10.68, 0.88, 9.96], "N52": [2.9, 0.33, 10.33], "N54": [2.65, 7.66, 6.66], "N55": [2.62, 7.06, 2.79], "N56": [9.36, 8.57, 5.01], "N59": [4.19, 10.22, 5.51], "N60": [8.2, 3.28, 3.06], "N62": [-0.2, 7.2, 7.48], "O64": [1.53, 4.58, 6.7], "O65": [0.72, 9.91, 6.24], "O66": [10.56, 7.17, 2.61], "O67": [7.85, 6.61, 3.16], "O68": [5.87, 4.17, 3.47], "O69": [5.1, 6.63, 9.48], "O70": [3.11, 1.12, 7.55], "O71": [1.44, 5.95, 0.84], "O72": [1.58, 9.42, 4.08], "O73": [9.26, 0.63, 4.39], "O74": [8.76, 2.16, 8.07], "O75": [4.15, 4.21, 8.48], "O76": [5.36, 7.26, 3.65], "O77": [5.46, 1.52, 8.96], "O78": [2.25, 3.02, 10.79], "O79": [0.92, 5.88, 4.7], "O80": [7.72, 0.12, 9.41], "O81": [0.4, 4.04, -1.02], "O82": [10.58, 4.71, 1.89], "O83": [4.57, 2.35, 1.95], "O84": [6.12, 1.32, 3.8], "O85": [10.68, 2.29, 2.95], "O86": [9.37, 8.7, 0.27], "O89": [6.65, 5.29, 5.49], "O90": [7.33, 5.42, 0.4], "O92": [2.16, 1.24, 2.2], "O95": [9.24, 5.45, 4.73], "O96": [2.29, 4.03, 2.91], "O98": [9.26, 3.27, 0.11], "O99": [9.57, 6.21, 9.99], "O100": [9.41, 4.81, 7.24], "O101": [9.6, 10.08, 7.67], "O102": [1.41, 9.0, 1.23], "O104": [2.53, 7.3, 9.35], "O106": [5.53, 10.58, 0.72], "O109": [3.84, 8.36, 0.7], "O110": [0.52, 1.89, 7.78], "O111": [1.28, 9.37, 8.76], "Au112": [2.24, 4.08, 8.91]}}, {"charge": "−2", "unpaired_electrons": 0, "carriers": "on or beside the defect", "lowest_of_the_charges_tried_at_fermi_levels": "above 3.01 eV", "formation_energy_in_r2scan_ev": 12.34, "correction_included_in_hse06_ev": 0.33, "bonds_of_the_added_Au": "O at 2.00, O at 2.02 Å", "other_minima": [{"uncorrected_energy_over_this_in_hse06_ev": 0.06, "unpaired_electrons": 0}], "unpaired_electrons_tried_in_either_method": [0, 2], "starts": {"HSE06": 2, "r²SCAN": 18}, "largest_force_ev_per_angstrom": 0.034, "relaxed_positions_of_atoms_that_moved_over_0.15_angstrom": {"Al1": [10.62, 5.01, 5.78], "Al2": [5.3, 10.27, 3.89], "Al3": [3.94, 0.76, 1.52], "Al4": [1.2, 2.86, 6.49], "Al5": [10.17, 8.77, 6.65], "Al6": [8.21, 3.59, 7.2], "Al7": [7.62, 4.9, 4.01], "Al8": [6.34, 2.76, 2.56], "Al9": [2.37, 5.97, 5.79], "Al10": [0.41, 0.24, 8.32], "Al11": [0.1, 5.1, 0.29], "Al12": [1.63, 1.4, 0.51], "Al13": [2.41, 9.27, 5.72], "Al14": [5.52, 9.57, 6.84], "Al15": [6.05, 5.77, 8.23], "Al16": [10.66, 9.89, 4.32], "Al19": [6.73, 7.9, 2.72], "Al20": [9.6, 3.31, 1.92], "Al21": [5.74, 6.15, 0.64], "Al24": [9.26, 10.54, 0.06], "Al27": [4.02, 0.48, 8.89], "Al28": [2.99, 6.76, 0.9], "Al29": [4.04, 6.14, 3.27], "Al30": [4.0, 7.54, 8.26], "Al32": [1.37, 7.72, 8.09], "Al33": [8.21, 0.53, 7.76], "Al34": [9.42, 7.01, 3.97], "Al36": [2.54, 8.9, 2.7], "Al38": [6.74, 1.07, 0.02], "Al39": [2.45, 9.22, -0.2], "Al42": [1.09, 5.88, 2.8], "Al43": [5.34, 3.04, 7.96], "Al44": [5.41, 8.97, 0.04], "Al45": [10.59, 8.54, 1.52], "Al46": [10.25, 2.57, 9.12], "Al47": [3.42, 3.77, 1.63], "N49": [3.97, 5.58, 5.01], "N50": [10.69, 0.9, 9.97], "N51": [4.75, 9.33, 8.6], "N52": [2.9, 0.38, 10.36], "N54": [2.6, 7.68, 6.72], "N55": [2.6, 7.11, 2.8], "N56": [9.38, 8.59, 5.01], "N58": [6.9, 4.04, 8.42], "N59": [4.21, 10.19, 5.52], "N60": [8.2, 3.29, 3.08], "N61": [5.14, 2.58, 6.1], "N62": [-0.25, 7.25, 7.56], "O64": [1.5, 4.62, 6.69], "O65": [0.71, 9.93, 6.25], "O66": [10.53, 7.19, 2.6], "O67": [7.83, 6.62, 3.21], "O68": [5.87, 4.17, 3.55], "O69": [5.01, 6.55, 9.49], "O70": [3.13, 1.09, 7.54], "O71": [1.45, 5.99, 0.87], "O72": [1.58, 9.45, 4.1], "O73": [9.24, 0.64, 4.4], "O74": [8.84, 2.16, 8.04], "O75": [4.41, 4.53, 7.87], "O76": [5.34, 7.32, 3.66], "O77": [5.46, 1.56, 8.97], "O78": [2.16, 3.08, 10.85], "O79": [0.9, 5.94, 4.71], "O80": [7.71, 0.17, 9.4], "O81": [0.35, 4.1, -1.07], "O82": [10.59, 4.72, 1.86], "O83": [4.53, 2.39, 2.0], "O84": [6.13, 1.32, 3.78], "O85": [10.67, 2.31, 2.98], "O86": [9.35, 8.74, 0.27], "O88": [5.15, 6.84, 7.15], "O89": [6.62, 5.32, 5.57], "O90": [7.31, 5.41, 0.47], "O92": [2.13, 1.27, 2.23], "O95": [9.24, 5.44, 4.72], "O96": [2.26, 4.06, 2.97], "O98": [9.22, 3.2, 0.16], "O99": [9.55, 6.23, 10.02], "O100": [9.39, 4.85, 7.19], "O101": [9.61, 10.11, 7.69], "O102": [1.4, 9.04, 1.24], "O104": [2.51, 7.36, 9.4], "O105": [6.67, 2.7, 0.73], "O106": [5.53, 10.63, 0.75], "O109": [3.84, 8.41, 0.72], "O110": [0.59, 1.91, 7.82], "O111": [1.29, 9.41, 8.78], "Au112": [3.13, 3.86, 9.25]}}]}